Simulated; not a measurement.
{"formula": "W2MoSe2S4", "space_group": "P-6m2", "property": "point defect", "of": {"defect": "W vacancy"}, "method": {"name": "HSE06 supercell at one k-point, with the atoms held where r²SCAN+rVV10 left them after a search in PBEsol, and corrected for its size", "program": "VASP 6.6.1, with our DFT code for the band gap and the permittivities, and pydefect 0.10.1 for the correction"}, "notes": ["Charges from +2 to −4 were calculated, in a supercell of 81 atoms whose images lie 9.6 Å apart. There, at one mean-value k-point, away from Γ, VASP relaxed 39 defect structures with PBEsol, and then, with r²SCAN+rVV10, the best at each charge that the defect held. A relaxation stops, often at its first step in the second functional, once it is predicted to gain under 4 meV more in the first or 8 meV in the second, and that gain is counted. One that runs out of steps may have up to 50 meV left. The size correction (after Kumagai and Oba) uses a static permittivity of 5.1 to 14.0 by axis.", "The remaining notes are on the crystal's structure and ground state.", "The gap in r²SCAN+rVV10 is typically 20 to 30% too narrow, by our tests."], "caution": "Some of these results are doubtful; see the notes after them.", "structure": {"cell": {"a": 3.21, "c": 19.655}, "sites": [["W", "2g", 0, 0, 0.327], ["Mo", "1c", "1/3", "2/3", 0], ["Se", "2g", 0, 0, 0.086], ["S", "2h", "1/3", "2/3", 0.2481], ["S", "2h", "1/3", "2/3", 0.4058]], "relaxed_in": "r²SCAN+rVV10", "starting_structure": "a calculated one from the Alexandria database"}, "values": {"stable_charges": null, "transition_levels": null}, "ground_state": {"method": "r²SCAN+rVV10", "program": "our DFT code", "energy_above_hull_meV_per_atom": 20, "magnetic_order": "none"}, "notes_on_the_results": {"notes": ["VASP then ran HSE06 on four of the defect's structures and on the perfect cell, with the atoms held. Those are the states that were stable in r²SCAN or might become so, and the hybrid hasn't tested any other charge. The valence-band top is the perfect cell's highest level, moved by r²SCAN's step from its k-point to the true top, and the gap of 1.5 eV is HSE06's by our DFT code. These values leave out spin–orbit coupling, which narrows the ground state's gap by 0.05 eV.", "Its levels in HSE06 aren't settled, since not every run finished soundly.", "Counting from the valence-band top, the study from r²SCAN+rVV10's energies, in the same gap, has (0/−1) at 0.36 eV; (−1/−3) at 0.89 eV.", "These further numbers aren't settled. By HSE06's own states, at 0, −1 and −2, (0/−1) lies 0.36 eV above the valence-band top, and (−1/−2) lies 0.38 eV below the conduction-band bottom."], "on_the_method": {"known_error": "This sort of defect wasn't checked systematically, but donors' levels deeper than 0.1 eV were 0.3 eV from measured ones on average, and anion vacancies' 0.5 eV."}}, "run_times": {"this_property": ["Our DFT code, r²SCAN single point, 2 runs (9 atoms): 16 s (98 k-points) and 18 s (288 k-points) on 4 vCPUs (AMD EPYC).", "Our DFT code, r²SCAN single point with band energies, 3 runs (9 atoms, 98 k-points): from 13 s (bands at 28 k-points) to 22 s (bands at 67 k-points) on 4 vCPUs (AMD EPYC), summing to 48 s.", "Our DFT code, HSE06 single point with band energies (9 atoms, 162 k-points, bands at 1 k-point): 62 s on 16 vCPUs (Intel Xeon).", "Our DFT code, r²SCAN single point with band energies (9 atoms, 162 k-points, bands at 4 k-points): 8 s on 4 vCPUs (Intel Xeon).", "Our DFT code, r²SCAN DFPT Γ-point phonons, permittivity and Born charges with their ground state (9 atoms, 200 k-points, further k-points of its own for the field's response): 52 s on 16 vCPUs (Intel Xeon).", "pydefect, finite-size charge corrections, 34 runs: 2 to 5 s each on 4 vCPUs, summing to 97 s.", "Its runs, timed or not, include those on the perfect crystal, and the semilocal search for the defect's structures."]}}